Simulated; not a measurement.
{"formula": "CsYCdSe3", "space_group": "Cmcm", "property": "the band gap in LAK, TASK, mTASK or HLE17, semilocal stand-ins for a hybrid", "method": {"name": "a meta-GGA made for gaps, starting from the crystal as relaxed in r²SCAN+rVV10", "program": "VASP 6.6.1", "settings": {"functional": "TASK"}, "run_in": "TASK", "in_general": "Each meta-GGA is self-consistent on the ground state's structure and magnetic order, without spin–orbit coupling. In our tests against measured gaps, mean errors for s–p semiconductors and wide-gap insulators were: TASK +0.1 and −0.5 eV, mTASK +0.4 and +0.5, LAK −0.2 and −2.4, HLE17 −0.3 and −1.7, and r²SCAN −0.6 and −2.5. All were low for oxides with empty d shells, and TASK averaged −0.7 in oxides and fluorides. VASP gives the levels, and our own scripts find the band edges. Any check in GPAW calls Libxc through a wrapper of our own for LAK and HLE17, and makes some of its PAW files afresh."}, "structure": {"cell": {"a": 4.247, "b": 15.82, "c": 11.094}, "sites": [["Cs", "4c", 0, 0.2571, 0.25], ["Y", "4a", 0, 0, 0], ["Cd", "4c", 0, 0.5431, 0.25], ["Se", "4c", 0, 0.9407, 0.25], ["Se", "8f", 0, 0.379, 0.5444]], "relaxed_in": "r²SCAN+rVV10", "starting_structure": "a measured one from the Crystallography Open Database"}, "values": {"band_gap_in_TASK_in_eV": 3.64, "excess_of_the_least_direct_gap_over_the_band_gap_in_TASK_in_eV": 0.02}, "notes_on_the_results": {"notes": ["Band gap in TASK, by VASP, on the structure that r²SCAN+rVV10 gave: 3.64 eV, indirect, from Γ to the zone-boundary point k = (0, 1, 0). The least direct gap is 3.66 eV, at Γ. Here k is in the reciprocal axes of the conventional cell.", "Band gap in r²SCAN+rVV10 itself, by our DFT code in the ground state: 2.66 eV, indirect, from Γ to the zone-boundary point k = (0, 1, 0)."]}, "run_times": {"this_calculation": ["VASP, TASK ground state and band-edge search (12 atoms, 24 k-points): 4.5 min on 16 vCPUs (Intel Xeon)."]}}